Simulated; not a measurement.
{"formula": "La2MgPt4Sb3", "space_group": "P-4m2", "property": "electric field gradients and quadrupole couplings", "method": {"name": "r²SCAN", "program": "dft", "known_error": "These runs use's own PAW data, which differ from the ground state's."}, "notes": ["The gradients are for atoms at rest. Vzz is the tensor's principal value of largest size. A coupling is the size of eQVzz/h, for the isotope's tabulated quadrupole moment Q (Stone, IAEA, INDC(NDS)-0833, 2021). A site's number counts its element's sites in the structure's order.", "Spin–orbit coupling is left out, which can move the gradients at and beside Pt and Sb. In our tests it moved some heavy elements' by next to nothing, and Bi's in Bi₂Se₃ by over half."], "caution": "Some of these results are doubtful; see the notes after them.", "values": {"sites": {"La": {"Vzz_1e21_V_per_m2": -3.87, "asymmetry": 0.84, "isotope": "139La", "quadrupole_coupling_size_MHz": 19.3, "highest_NQR_line_MHz": 3.83}, "Mg": {"Vzz_1e21_V_per_m2": 0.05, "asymmetry": 0.0, "isotope": "25Mg", "quadrupole_coupling_size_MHz": 0.258, "highest_NQR_line_MHz": 0.077}, "Pt1": {"Vzz_1e21_V_per_m2": -6.47, "asymmetry": 0.0, "Vzz_axis": "along c"}, "Pt2": {"Vzz_1e21_V_per_m2": -6.25, "asymmetry": 0.0, "Vzz_axis": "along c"}, "Pt3": {"Vzz_1e21_V_per_m2": 14.9, "asymmetry": 0.26, "Vzz_axis": "at right angles to c"}, "Sb1": {"Vzz_1e21_V_per_m2": -1.72, "asymmetry": 0.0, "isotope": "121Sb", "quadrupole_coupling_size_MHz": 22.5, "highest_NQR_line_MHz": 6.76}, "Sb2": {"Vzz_1e21_V_per_m2": -4.5, "asymmetry": 0.49, "isotope": "121Sb", "quadrupole_coupling_size_MHz": 59.1, "highest_NQR_line_MHz": 17.0}}}, "structure": {"cell": {"a": 4.549, "c": 10.794}, "sites": [["La", "2g", 0, 0.5, 0.2645], ["Mg", "1a", 0, 0, 0], ["Pt", "1c", 0.5, 0.5, 0.5], ["Pt", "1d", 0, 0, 0.5], ["Pt", "2g", 0, 0.5, 0.8714], ["Sb", "1b", 0.5, 0.5, 0], ["Sb", "2g", 0, 0.5, 0.6316]], "relaxed_in": "r²SCAN", "starting_structure": "a calculated one from the Alexandria database"}, "ground_state": {"method": "r²SCAN", "program": "dft", "energy_above_hull_meV_per_atom": 49, "magnetic_order": "none"}, "notes_on_the_results": {"notes": ["At Pt2, a coarser mesh of k-points changes the gradient by 6%.", "By Löwdin's projections in the DFT code, Pt1's d orbitals hold 9.14 electrons, and dxy + dx²−y² − (dxz + dyz)/2 − dz² is +0.09, with z along the axis of Vzz; Pt2's d orbitals hold 9.14 electrons, and dxy + dx²−y² − (dxz + dyz)/2 − dz² is +0.05, with z along the axis of Vzz; Pt3's d orbitals hold 9.21 electrons, and dxy + dx²−y² − (dxz + dyz)/2 − dz² is −0.09, with z along the axis of Vzz. These counts move charge from anions to cations, so they compare only between sites with like neighbours, and to about 0.03 electron. A positive imbalance makes Vzz more positive, but uneven p orbitals, which aren't counted, often outweigh it.", "The gradient at Pt1, Pt2 and Pt3 is what is left of large parts that cancel.", "At La, Mg, Sb1 and Sb2, a coarser mesh of k-points may change the gradient by up to a quarter, or by 0.04 × 10²¹ V/m² where it is small.", "We haven't compared a gradient at Pt1, Pt2 and Pt3 with measurement, so the known error doesn't cover it.", "Where the asymmetry is near 1, Vzz's sign and axis say little."]}, "run_times": {"this_property": ["r²SCAN single point with electric field gradients (10 atoms, 1,690 k-points): 97 s on 4 vCPUs (Intel Xeon).", "r²SCAN single point with electric field gradients on a coarser k-mesh as a check (10 atoms, 784 k-points): 2.1 min on 4 vCPUs (Intel Xeon).", "r²SCAN single point (10 atoms, 384 k-points): 44 s on 4 vCPUs (AMD EPYC).", "Together these used 18 vCPU-minutes."]}}